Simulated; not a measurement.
{"material": "amorphous Si oxynitride with 38% N", "nominal_atomic_percent": {"N": 23.82, "O": 38.87, "Si": 37.3}, "how_its_cells_were_made": "The learned potential PET-MAD-S 1.6 cooled 6 melts of about 100 atoms (starting temperature 3600 to 4400 K) at 80 to 98 K/ps, with its pressure corrected to DFT's, to 45% of their starting temperature, and then to 300 K in a few ps. VASP, in r²SCAN+rVV10 without spin, then relaxed each glass's atoms and volume at 0 K. Springs kept the hot anions from pairing. So fast a quench leaves more disorder than a real glass has, and the composition may really crystallise or unmix.", "cell": "Number 6 of 6. One cell's values scatter about the glass's.", "atoms_in_the_cell": {"N": 24, "O": 38, "Si": 37}, "structure": {"method": "A learned potential's quench, last relaxed in r²SCAN+rVV10 by our DFT code.", "cubic_cell_side_angstrom": 10.721, "positions_angstrom": {"N": [[4.22, 6.74, 2.37], [6.02, 0.02, 2.56], [7.93, 10.42, 6.78], [1.92, 1.95, 9.28], [9.49, 5.11, 7.05], [10.69, 4.29, 2.39], [2.22, 7.97, 0.54], [3.61, 2.7, 7.0], [6.03, 4.93, 0.59], [2.01, 2.45, 1.27], [3.74, 10.46, 0.55], [6.27, 1.79, 7.3], [6.62, 3.5, 9.37], [0.65, 2.6, 6.76], [4.75, 2.04, 0.41], [8.65, 3.5, 0.4], [2.22, 4.51, 7.86], [1.61, 1.37, 4.21], [5.21, 0.45, 5.55], [8.62, 7.88, 5.97], [9.9, 2.83, 4.56], [8.53, 1.36, 2.11], [7.82, 1.08, 9.86], [8.77, 2.21, 7.5]], "O": [[8.11, 3.76, 3.01], [2.57, 3.76, 3.21], [8.6, 9.83, 3.46], [8.05, 7.41, 3.41], [9.33, 5.58, 4.46], [2.76, 6.66, 8.88], [8.33, 5.71, 9.54], [4.67, 7.09, 10.54], [10.33, 1.37, 0.03], [4.19, 9.12, 3.79], [3.73, 3.86, 10.0], [8.15, 8.99, 8.9], [0.21, 6.38, 8.99], [3.58, 9.0, 9.09], [2.22, 5.28, 1.07], [6.56, 9.2, 4.72], [10.27, 3.86, 8.94], [4.97, 5.43, 7.39], [0.99, 4.98, 4.81], [1.47, 6.74, 6.65], [3.88, 1.25, 2.89], [10.22, 0.48, 5.75], [9.7, 8.05, 1.38], [5.93, 9.93, 9.81], [4.17, 0.53, 8.34], [10.44, 0.25, 8.36], [5.15, 6.99, 5.11], [2.64, 7.2, 4.43], [1.16, 7.04, 2.56], [8.64, 5.78, 1.42], [7.14, 5.64, 5.99], [7.54, 1.55, 4.67], [6.78, 7.45, 1.24], [7.94, 9.82, 0.81], [1.12, 9.7, 1.95], [6.36, 7.82, 7.34], [3.39, 5.04, 5.53], [1.31, 10.2, 10.16]], "Si": [[0.4, 1.75, 5.22], [5.86, 6.49, 6.49], [3.72, 4.43, 6.98], [1.55, 6.03, 8.1], [4.66, 1.35, 7.0], [8.53, 2.3, 3.62], [2.58, 6.69, 1.75], [4.39, 10.29, 9.6], [7.74, 10.58, 2.26], [2.09, 5.99, 5.35], [5.28, 3.56, 10.48], [4.15, 7.5, 3.97], [10.41, 4.41, 4.11], [3.33, 7.67, 9.9], [2.2, 9.76, 0.7], [7.74, 8.75, 7.28], [4.74, 0.78, 1.6], [9.1, 4.29, 1.82], [1.6, 4.0, 1.9], [7.52, 10.11, 9.97], [9.69, 5.37, 8.73], [7.5, 4.56, 10.38], [0.61, 0.83, 9.6], [5.46, 6.49, 1.09], [9.96, 3.41, 7.36], [8.82, 1.8, 0.41], [2.49, 2.09, 3.07], [0.53, 8.21, 1.68], [2.02, 2.82, 7.76], [8.29, 7.27, 1.84], [8.06, 8.64, 4.47], [5.36, 10.18, 4.14], [6.86, 0.86, 6.0], [7.34, 2.17, 8.54], [3.0, 2.47, 10.6], [8.69, 6.07, 5.86], [9.41, 0.61, 7.14]]}}, "density": {"method": "The volume that VASP's r²SCAN+rVV10 gave after the learned potential's quench.", "known_error": "It was 4% from the measured density (root mean square) in 45 oxide glasses and dense films.", "g_per_cm3": 2.67}, "thermal_conductivity": {"method": "Calculated by the harmonic theory of Allen and Feldman, in r²SCAN+rVV10 without spin, by our plane-wave PAW DFT code. That relaxed the cell's atoms again at its volume, to 0.003 eV/Å, and found its force constants by perturbation theory, at 500 eV and Γ. They were interpolated to 4×4×4 wavevectors, with the long-ranged forces of the Born charges. A mode's diffusivity sums its couplings to the others by the heat flux, and we gave that sum's delta function a Gaussian's standard deviation of 1.7 meV, which is four spacings of the lower half of the modes. The modes have Bose–Einstein statistics, and the structure is frozen at every temperature. Anharmonicity, the long free paths of sound waves, any electrons' heat and a film's interfaces are left out.", "known_error": "It usually reads low, and it failed its check on films. For about 55 bulk oxide glasses at room temperature, it gave a median 0.8 of the measured value, and 0.65 to 1.1 for eight in ten. About a quarter of those were measured as diffusivities, which we multiplied by our own heat capacities. For 19 oxide and nitride films the median was 0.8 too, but that range was 0.5 to 1.6, and it predicted the changes between one laboratory's films no better than assuming none. In–Zn and In–Ga–Zn oxides read 0.45 to 0.75, and no oxide of Hf or Zr could be checked. Other temperatures are nearly unchecked, and the cold values can be much lower still, as Si₃N₄'s was at 100 K.", "at_300_k_w_per_m_k": 1.12, "along_x_y_and_z_at_300_k_w_per_m_k": [1.23, 1.02, 1.1], "by_temperature_w_per_m_k": {"100 K": 0.457, "150 K": 0.7, "200 K": 0.881, "250 K": 1.02, "300 K": 1.12, "400 K": 1.26, "500 K": 1.35, "600 K": 1.4}}, "dielectric_response": {"method": "Perturbation theory in r²SCAN+rVV10 by our DFT code, on a shifted 2×2×2 mesh, with the ions' part from the harmonic modes at Γ. One soft mode can dominate that part in a cell.", "known_error": "These weren't themselves checked against measurements. In 356 oxide cells both constants were a median 2% above those of a method in VASP, whose static constant erred by about 25% against measured oxides. That one was 1.6 to 1.8 times too high for five of nine films with much La or Zr, and only 0.4 to 0.6 of the four highest measured constants, those of Nb₂O₅, SrTa₂O₆, LaLuO₃ and a bismuth borate.", "electronic_dielectric_constant": 2.92, "static_dielectric_constant": 5.77, "mean_born_charges_e": {"N": -2.16, "O": -1.77, "Si": 3.22}}, "run_times": ["r²SCAN+rVV10 relaxation, perturbation theory with a field and Allen–Feldman sums in our DFT code (99 atoms): 284 s on 16 vCPUs (AMD EPYC)."]}